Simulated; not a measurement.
{"film": "TiSi2", "face": "C49-TiSi₂(021)", "precursor": "TiBr4", "co_reactants": ["SiH3CH3"], "about": "A calculated cycle of thermal atomic layer deposition (ALD), in growth on one face of the film itself, so it says nothing of nucleation on another material. Its values are calculated, and use a measurement only where they say so. The precursor and the process may never have been tried, and volatility wasn't calculated. * marks an adsorbed species, (g) a gas and (s) a solid. Formulas show which atoms are joined, and no multiple bonds.", "caveat": "In rev-vdW-DF2's tests of this slab with Cl, CO and an adatom, a finer k-mesh than the energies' moved an energy of adsorption by up to 0.010 eV (0.7%), a wider cell (where the site was the same) by 0.01 eV (0.8%), and more held layers by 0.04 eV (3.3%), where the percentages are of those energies' mean size. By rev-vdW-DF2's static energies this ending would take up more Si even at the film's Si-poor limit, so a lone fragment here binds to a face that would probably be partly covered. The solid TiSi2 of a cycle's reactions is the usual form, against which this one's static energy is -0.015 eV an atom in rev-vdW-DF2. The film is taken to be this form of the crystal, though it may grow in another, or be amorphous.", "series": ["Thermal ALD on C49-TiSi₂(021) with SiH3CH3, in which the metal's precursor changes", "Thermal ALD on C49-TiSi₂(021) from TiBr4, in which the co-reactant changes", "Thermal ALD from TiBr4 and SiH3CH3, in which the film or its face changes"], "conditions": "TiBr4 at 10 Pa for 2 s, then SiH3CH3 at 100 Pa for 10 s, each followed by 5 s in vacuum.", "method": {"slab": "The slab was cut from the crystal at rev-vdW-DF2's lattice (a = 3.537, b = 13.585, c = 3.572 Å), and is 8.6 Å thick, with its lowest 56% of atoms held and Si outermost. In rev-vdW-DF2 it had the lowest surface energy, by only 0.1%, of 34 endings of 9 low-index faces that aren't polar, each in its smallest cell, at chemical potentials midway between those of the film's equilibria with its two neighbouring solids.", "dft": "Plane-wave PAW DFT in our DFT code. Each adsorbed fragment and each step was calculated alone on a slab about 11 to 14 Å wide. Learned potentials proposed poses and paths, and rev-vdW-DF2 gave the structures and the adsorbates' harmonic vibrations. r²SCAN+rVV10, optB88-vdW and RPBE are single points on those. optB88-vdW is close kin to rev-vdW-DF2, so their agreement shows little. RPBE has no dispersion, and can leave a molecule unbound on those structures, which acts as a false barrier to its landing, so its kinetics means little for bulky precursors.", "network": "The steps were listed by rule: the loss of each ligand, the scissions of small fragments, chosen transfers of H and of ligands, and the ways to volatile products. A step outside that list may be faster. A metal complex or silane that any of our cycles doses is taken only in the pose in which it lands, even where a step makes it on the face. Some have a form that is lower by 0.2 to about 2 eV, so such a step can be far too slow. No step here joins C* to C2*, which can matter. ", "rates": "Harmonic transition-state theory, on the adsorbates' own modes less a saddle's lowest, with those under 50 cm⁻¹ raised to that, and ideal gases with their full entropy. There's no tunnelling, and equivalent paths count once. Diffusion and a molecule's landing in its adsorbed state are assumed to have no barrier. An atom joins or leaves a solid, with no barrier, as a bare adatom. On a flat face a lone one usually lies well above the solid, so the last ligand may leave more easily at a real step or island. A metal atom can also do so with one of the face's O, as at a kink, and in a further run with one halogen. Either can give etching, which may or may not be real. Where DFT's layers of a compound film's own elements, or of Al or Zn, gather into islands, atoms also pass straight between those and the solids, which can speed etching as well as growth, though a step's values are a lone adatom's. Other atoms first have to leave theirs.", "simulation": "Our own mean-field rate equations, with 15 sites a nm² and nothing fitted to measurements, ran from the clean face for up to 100 cycles. Residues can go on building up for thousands, so even a growth that isn't marked as still changing may later fall, or stop. By-products never return, one with a metal, Si or B but no C or H leaves no faster than its vapour pressure in that functional allows (where it isn't also a reactant, and the calculated solids and 100 Pa of O2 can make it up; RPBE's is often many powers of ten above the others', and can give false etching), and the face keeps its structure. In a cycle, residues stay on top and block the face, and a solid that their chemical potentials favour is only noted. The precursor was also run by itself, on the steps that all its cycles on this face share, and once more with its metal's carbides, nitrides, oxides and phosphides free to grow and one atomic layer of the film within reach. Any carbon of its own can also become graphite, with no barrier, in a third such run, and in no other. In those three its own O, and its N except on a nitride, are crowded as its other fragments are. No other solid has a surface of its own, so the model can miss the growth of an oxide that ends a real window. The cycles ended sooner only where they repeated exactly, or were very slow to integrate. Any others are marked as still changing if their deposit varied by over 5% plus 0.005 atoms a nm² in the last 30, unless they swing. A swing's mean can depend on the time steps. The metal and each calculated compound of the film's two elements can grow, with no barrier to nucleation or to mixing, though a bare metal atom reaches a compound only through its pure solid, and one atomic layer of the earlier film can react in each cycle, or in the whole of a reactant's run by itself. Many windows rest on that depth. Si or B that nothing takes up stays adsorbed, so its dose limits itself by assumption. Bare foreign adatoms that are under 1e-20 a site name no solid, unless the face also holds islands of them, or bare carbon chains.", "crowding": "A fragment's binding weakens as in DFT's layers of it, or of one with the same two or more atoms other than H, and steeply beyond the densest, which a small cell can make too sharp for a large ligand. Any other, and NH3, is raised by the layer's spreading pressure times its van der Waals footprint, and if it's volatile by at most its binding. Any attraction in DFT's layers is left out, unless single atoms gather into islands. A gas with a calculated vapour pressure counts as volatile above 1e-4 Pa, a sharp switch that can itself start or stop the growth. Only this cycle's own layers lend their curves, so another cycle on this face may crowd the same fragment differently. A molecule that may lie on top of the layer takes almost no room, so one that evaporates slowly can pile up past a layer. A metal complex's saddle is raised as its reactants are, and any other by the mean of its two sides. There are no hydrogen bonds between unlike species, so NH3 and H2O are hindered too much. In 5678 of our rev-vdW-DF2 calculations of a fragment or a saddle in a layer of another, made after this rule was chosen, the mean rise was 0.52 eV, and 0.80 eV by this rule, whose mean error was 0.50 eV (77% of the rises' mean size). 40% of those layers were of O, CO, Cl or F, and 75% on pure metals. A full layer can jam, since a step's products need their whole size in it, which can give a false lack of growth. Growth can be very sensitive to those sizes: making one residue 7% smaller cut one cycle's a hundredfold, and giving fragments that differ only in H their own sizes, in place of one, moved some onsets by over 200 K, in several functionals alike. The model also assumes that H crowds only H, that bare metal atoms crowd only each other, that a co-reactant's own O, N, halogen, Si, B, Al or Zn species crowd only each other (but for O beside a halide or oxide precursor), and that all the rest crowd each other. In DFT's layers those groups do crowd each other. The assumption stands in for a real layer's defects and for reactions on top of it, so the groups' amounts can add up to more than a real face holds. One further run has a single group."}, "checks_against_measurements": ["This model missed our pass mark against published processes (70% of each outcome right, and temperatures within 50 K, better than guessing their median and 75% in order). So did an earlier version, whose cases guided its changes. It ran at its own doses, on flat faces, and is fitted to no case, but wasn't built blind to any. Growth counted, self-limited or not, at any temperature that the paper tried, unless one foreign solid stayed favoured. The figures are rev-vdW-DF2's. Its new cases are too few for a pass. Of 6 processes that grew the metal, it grew it in 3, but all of those are just old cases with one more dose. In 6 that grew an oxide or a nitride, it grew no metal, but nothing else either. For 7 precursors, its temperatures of decomposition were a mean 219 K from the published ones (42% of the absolute temperature; +162 K with its sign), or 120 K (23%; +40 K) if their carbon can become graphite, against 85 K for guessing their median. Many of the published ones are only upper bounds, and one is disputed. On the old cases, which are no test of the changes, it grew the metal in 19 of the 24 that did (RPBE in 4, and rev-vdW-DF2 in 2 if every adsorbate crowds every other), and wrongly in 3 of the 11 that didn't. It was off by 78 K (16%; +58 K) in 18 lowest reported temperatures of growth, against 47 K for guessing, and by 267 K (50%; +255 K) in 8 of decomposition, or 126 K (24%; +37 K) with graphite, against 86 K. Temperatures outside 50 to 650 °C count as those ends, and without graphite 9 of the 15 precursors didn't decompose below 650 °C. Most of the processes that grew the metal burn the ligands of Ru, Rh or Ir, and none confirms the model's growth from a chloride, or of a silicide or an aluminide.", "The model also missed our pass mark on published processes for Co, Cu, Ni, Pt, W and four nitrides, with no silicide or aluminide among them. They were listed beforehand, but the model was then changed after runs on closely related cycles, and a few weren't calculated. In rev-vdW-DF2 it grew the metal in 13 of 15 that did (7 if every adsorbate crowds every other, and 4 in RPBE), though two of those were only a Cu precursor's own decomposition. The count stayed at 13 until more of nitrogen's steps were added, which made it 14, but that came after these results had been seen, so the gain is no test. It grew the metal in just 2 of 12 more that had been set aside as poorer tests. It grew a conducting nitride in 2 of 10 that did, and only from 450 °C. Of 28 that gave an oxide, another nitride or nothing, it wrongly grew the conductor in 11 (4 with that crowding), and nothing in 14. With O₂ or O₃ as the only co-reactant, all 12 processes of Co, Cu, Ni and W really gave oxides, but it gave the metal in 7. It was off by a mean 122 K (23% of the absolute temperature; +89 K with its sign) in 11 lowest reported temperatures of growth, most of all on the nitrides, against 79 K for guessing their median. In 11 temperatures of decomposition, many only bounds and none on Cu or Ni, it was off by 264 K (51%; +264 K), or 135 K (26%; +84 K) with graphite, against 66 K. Those figures count as 650 °C the 2 that didn't grow below that, and the 7 that didn't decompose (1 with graphite).", "Against the tabulated enthalpies of 26 whole reactions of 12 precursors (halides, carbonyls and RuO₄), for each molecule of precursor, the mean absolute error was 1.57 eV (47% of the mean size) in rev-vdW-DF2, 1.59 (47%) in r²SCAN+rVV10, 1.94 (57%) in optB88-vdW and 1.76 (52%) in RPBE. Every one was too far uphill in every method, so the methods' spread doesn't show this error. VASP repeated three of them in all but RPBE, and was a further 0.05 to 0.36 eV uphill (2% to 13% of the error). In rev-vdW-DF2, 93 differences between them of over 0.3 eV (5.1 on average) were 15% off, and 95% had the right sign. So rev-vdW-DF2 missed our pass mark (0.5 eV and 15%). For 3 that burn two precursors' ligands, the mean absolute error was 5.53 eV (8.9% of the mean size) in rev-vdW-DF2, 4.46 (7.1%) in r²SCAN+rVV10, 5.67 (9.1%) in optB88-vdW and 4.88 (7.8%) in RPBE. So rev-vdW-DF2 missed our pass mark (the same).", "Against 15 barriers of small molecules on Ru, Rh, Ir and NiAl, derived from measurements (three are those of functionals that match molecular beams, one of them RPBE), the mean absolute error was 0.41 eV (46% of the mean size) in rev-vdW-DF2, 0.50 (55%) in r²SCAN+rVV10, 0.35 (39%) in optB88-vdW and 0.16 (18%) in RPBE. On average rev-vdW-DF2 put the 7 from the gas 0.56 eV (77%) too low, the 5 splittings on the surface 0.29 eV (31%) too low and the 3 recombinations 0.28 eV (22%) too high. In rev-vdW-DF2, 29 differences between them of over 0.2 eV (0.87 on average) were 58% off, and 86% had the right sign. So rev-vdW-DF2 missed our pass mark (0.2 eV and 25%, with differences under 50% off and 85% right in sign). RPBE met it. Trends between faces are barely tested. No measured case had a halogen, a precursor or a large ligand, or was on Mo or a silicide.", "Against 9 binding energies of H, O and small molecules on Ru, Rh and Ir, derived from measurements, the mean absolute error was 0.33 eV (29% of the mean size) in rev-vdW-DF2, 0.49 (43%) in r²SCAN+rVV10, 0.33 (29%) in optB88-vdW and 0.29 (25%) in RPBE. In rev-vdW-DF2, all of them were too strong. RPBE's error is mostly that of NH₃ and two alkanes, which it binds too weakly or not at all. In rev-vdW-DF2, 7 differences between them of over 0.2 eV (0.61 on average) were 25% off, and 100% had the right sign. So rev-vdW-DF2 missed our pass mark (0.2 eV and 25%, with differences under 50% off and 85% right in sign). Trends between faces are barely tested. No measured case had a halogen, a precursor or a large ligand, or was on Mo or a compound."], "this_network": {"fragments": 48, "steps": {"with a saddle": 65, "with no saddle on their lowest proposed path": 4, "with an estimated top": 4, "dropped, since a fragment of theirs falls apart by itself": 1}, "layers": 11}, "how_steps_are_given": "Each functional's list is the reaction energy and the barrier (electronic, in eV), and log10 of the rate constant per second at 200, 300 and 400 °C. All are for the bare face, and count from reactants that lie apart, so crowding changes them. A rate is the constant times each reactant's coverage, and a landing's is for one site at its dose's pressure. The bonds and the prefactor are rev-vdW-DF2's, and the prefactor goes with the electronic barrier at 300 °C. The lists of fastest steps rank only scissions, chosen transfers and desorption, and not additions or most other reverse steps, which may be faster.", "cycle": {"simulation": "rev-vdW-DF2's at 400 °C", "outcome": "self-limited growth, with solid C favoured", "its last cycle's balance for each Ti atom, to two figures, without traces but with side reactions, which an endless supply of gas can make huge": "1.8 TiBr4(g) + 4.4 SiH3CH3(g) → TiSi2(s) + 0.8 TiBr3(g) + 2.4 SiBr2(g) + 2.2 C2H2(g) + 11 H2(g)", "route": "One closed route along that cycle's net flows, for one unit of TiSi2. Others run beside it, so its net reaction needn't be the balance.", "net": {"reaction": "TiBr4(g) + 4 SiH3CH3(g) → TiSi2(s) + 2 SiBr2(g) + 2 C2H2(g) + 10 H2(g)", "electronic energy, and free energy at 200, 300 and 400 °C with each gas at 1 bar, in eV": {"rev-vdW-DF2": [10.4, 4.12, 3.05, 1.96], "r²SCAN+rVV10": [12.03, 5.75, 4.68, 3.59], "optB88-vdW": [10.82, 4.54, 3.47, 2.38], "RPBE": [10.7, 4.42, 3.36, 2.26]}, "agreement": "The functionals agree on the sign at 300 °C, where they differ by up to 1.63 eV, or 45% of its mean size.", "by_other_methods": {"about": "Enthalpy at 298 K, partly from measurement. The gases and the solid's free atoms are in each method, in Gaussians, with rev-vdW-DF2's vibrations. The atoms condense by their elements' measured enthalpies of sublimation (CRC Handbook, 2000), and a compound forms from its elements in rev-vdW-DF2. It has no spin–orbit coupling, whose lowering of a heavy atom would put deposition further downhill. No rate or simulation uses it. Against the tabulated enthalpies of 12 reductions of gaseous halides and oxides by H₂, the mean absolute error was 0.46 eV (20% of the mean size) in ωB97M-V, 0.55 (23%) in ωB97M(2) and 0.35 (15%) in CCSD(T). So ωB97M-V missed our pass mark (0.5 eV and 15%). On the 26 reactions by which the slabs' methods were checked, the mean absolute error was 0.72 eV (21% of the mean size) in ωB97M-V, 0.85 (25%) in ωB97M(2) and 0.32 (9.4%) in CCSD(T). On the 3 that burn ligands, the mean absolute error was 1.68 eV (2.7% of the mean size) in ωB97M-V, 1.68 (2.7%) in ωB97M(2) and 0.32 (2.1%) in CCSD(T) (on the 1 that gave a value). No scored case had Rh or Ir.", "enthalpy_at_25_°C_eV": {"CCSD(T)": 9.23, "ωB97M-V": 8.93, "ωB97M(2)": 9.61}}}, "doses": [{"dose": "TiBr4", "sum": "TiBr4(g) + 4 Si* → TiSi2(s) + 2 SiBr2(g)", "steps": [{"step": "TiBr4(g) → TiBr4*", "rev-vdW-DF2": [-0.54, 0.0, 3.6, 3.6, 3.5], "r²SCAN+rVV10": [-0.53, 0.0, 3.6, 3.6, 3.5], "optB88-vdW": [-0.66, 0.0, 3.6, 3.6, 3.5], "RPBE": [0.25, 0.25, -3.3, -2.5, -2.0]}, {"step": "TiBr4* → TiBr3* + Br*", "note": "Its top is the highest of several saddles.", "rev-vdW-DF2": [-1.57, 0.06, 11.7, 11.8, 11.9], "r²SCAN+rVV10": [-1.75, 0.05, 11.8, 11.9, 11.9], "optB88-vdW": [-1.42, 0.07, 11.6, 11.8, 11.8], "RPBE": [-0.56, 0.31, 9.1, 9.6, 10.0], "bonds_at_the_saddle": "Ti–Br 2.37 Å", "log10_prefactor": 12.3}, {"step": "TiBr3* → TiBr2* + Br*", "rev-vdW-DF2": [-0.2, 0.49, 7.9, 8.8, 9.4], "r²SCAN+rVV10": [-0.24, 0.59, 6.8, 7.9, 8.7], "optB88-vdW": [-0.06, 0.59, 6.9, 8.0, 8.7], "RPBE": [-0.42, 0.17, 11.4, 11.7, 11.9], "bonds_at_the_saddle": "Ti–Br 3.22 Å", "log10_prefactor": 13.1}, {"step": "TiBr2* → TiBr* + Br*", "rev-vdW-DF2": [-0.33, 0.28, 9.4, 9.9, 10.3], "r²SCAN+rVV10": [-0.36, 0.19, 10.4, 10.8, 11.0], "optB88-vdW": [-0.31, 0.25, 9.8, 10.2, 10.5], "RPBE": [-0.35, 0.02, 12.2, 12.2, 12.2], "bonds_at_the_saddle": "Ti–Br 3.42 Å", "log10_prefactor": 12.4}, {"step": "TiBr* → Ti* + Br*", "rev-vdW-DF2": [0.62, 1.03, 1.2, 3.1, 4.5], "r²SCAN+rVV10": [0.61, 1.15, -0.1, 2.0, 3.5], "optB88-vdW": [0.7, 1.04, 1.1, 3.1, 4.4], "RPBE": [0.83, 1.34, -2.1, 0.3, 2.1], "bonds_at_the_saddle": "Ti–Br 2.99 Å", "log10_prefactor": 12.2}, {"step": "Br* + Si* → SiBr*", "times": "2", "rev-vdW-DF2": [0.23, 0.78, 4.1, 5.5, 6.5], "r²SCAN+rVV10": [0.28, 0.92, 2.6, 4.3, 5.5], "optB88-vdW": [0.28, 0.86, 3.3, 4.9, 6.0], "RPBE": [-0.01, 0.61, 5.9, 7.0, 7.8], "bonds_at_the_saddle": "Si–Br 2.79 Å", "log10_prefactor": 12.4}, {"step": "SiBr* + Br* → SiBr2*", "times": "2", "rev-vdW-DF2": [0.82, 1.05, 1.5, 3.5, 4.8], "r²SCAN+rVV10": [0.84, 1.22, -0.3, 2.0, 3.6], "optB88-vdW": [0.7, 0.91, 3.0, 4.7, 5.9], "RPBE": [0.67, 1.14, 0.5, 2.7, 4.1], "bonds_at_the_saddle": "Si–Br 2.73 Å", "log10_prefactor": 12.7}, {"step": "SiBr2* → SiBr2(g)", "times": "2", "rev-vdW-DF2": [2.17, 2.17, -5.1, -1.2, 1.4], "r²SCAN+rVV10": [2.56, 2.56, -9.2, -4.6, -1.5], "optB88-vdW": [2.13, 2.13, -4.6, -0.9, 1.7], "RPBE": [1.46, 1.46, 2.5, 5.0, 6.7], "log10_prefactor": 17.9}, {"step": "Ti* → Ti(s)", "reaction_energy_eV": {"rev-vdW-DF2": 0.47, "r²SCAN+rVV10": 0.6, "optB88-vdW": 0.43, "RPBE": 0.49}}, {"step": "1/2 Ti(s) + Si* → 1/2 TiSi2(s)", "times": "2", "reaction_energy_eV": {"rev-vdW-DF2": -0.81, "r²SCAN+rVV10": -0.82, "optB88-vdW": -0.71, "RPBE": -0.78}}]}, {"dose": "SiH3CH3", "sum": "4 SiH3CH3(g) → 2 C2H2(g) + 10 H2(g) + 4 Si*", "steps": [{"step": "SiH3CH3(g) → SiH3CH3*", "times": "4", "rev-vdW-DF2": [-0.33, 0.0, 5.1, 5.0, 4.9], "r²SCAN+rVV10": [-0.33, 0.0, 5.1, 5.0, 4.9], "optB88-vdW": [-0.35, 0.0, 5.1, 5.0, 5.0], "RPBE": [0.3, 0.3, -1.1, -0.4, 0.2]}, {"step": "SiH3CH3* → SiH2CH3* + H*", "times": "4", "note": "Its top is the highest of several saddles.", "rev-vdW-DF2": [-1.14, 0.06, 11.8, 11.8, 11.8], "r²SCAN+rVV10": [-1.33, 0.0, 12.8, 12.6, 12.5], "optB88-vdW": [-1.06, 0.17, 10.6, 10.8, 10.9], "RPBE": [-1.01, 0.19, 10.4, 10.6, 10.8], "bonds_at_the_saddle": "Si–H 1.90 Å", "log10_prefactor": 12.3}, {"step": "SiH2CH3* → SiHCH3* + H*", "times": "4", "rev-vdW-DF2": [-0.07, 0.38, 9.5, 10.1, 10.5], "r²SCAN+rVV10": [-0.2, 0.41, 9.1, 9.8, 10.2], "optB88-vdW": [0.02, 0.47, 8.5, 9.2, 9.8], "RPBE": [-0.02, 0.46, 8.7, 9.4, 9.9], "bonds_at_the_saddle": "Si–H 1.83 Å", "log10_prefactor": 13.4}, {"step": "SiHCH3* → SiCH3* + H*", "times": "4", "rev-vdW-DF2": [-0.45, 0.24, 11.6, 12.0, 12.3], "r²SCAN+rVV10": [-0.46, 0.37, 10.2, 10.9, 11.3], "optB88-vdW": [-0.38, 0.32, 10.7, 11.3, 11.6], "RPBE": [-0.47, 0.24, 11.7, 12.0, 12.3], "bonds_at_the_saddle": "Si–H 2.17 Å", "log10_prefactor": 14.1}, {"step": "SiCH3* → CH3* + Si*", "times": "4", "rev-vdW-DF2": [0.03, 1.55, -3.1, -0.3, 1.7], "r²SCAN+rVV10": [-0.02, 1.71, -4.7, -1.6, 0.6], "optB88-vdW": [-0.01, 1.57, -3.4, -0.5, 1.6], "RPBE": [0.24, 1.6, -3.6, -0.7, 1.4], "bonds_at_the_saddle": "C–Si 2.29 Å", "log10_prefactor": 13.4}, {"step": "CH3* → CH2* + H*", "times": "4", "rev-vdW-DF2": [0.42, 0.92, 4.4, 5.9, 6.9], "r²SCAN+rVV10": [0.42, 1.0, 3.5, 5.1, 6.3], "optB88-vdW": [0.41, 0.94, 4.1, 5.7, 6.7], "RPBE": [0.51, 1.01, 3.4, 5.1, 6.2], "bonds_at_the_saddle": "C–H 1.79 Å", "log10_prefactor": 13.9}, {"step": "CH2* → CH* + H*", "times": "4", "rev-vdW-DF2": [-0.33, 0.75, 6.2, 7.3, 8.2], "r²SCAN+rVV10": [-0.45, 0.84, 5.2, 6.6, 7.5], "optB88-vdW": [-0.29, 0.82, 5.4, 6.8, 7.7], "RPBE": [-0.23, 0.87, 4.9, 6.3, 7.3], "bonds_at_the_saddle": "C–H 1.64 Å", "log10_prefactor": 14.0}, {"step": "2 H* → H2*", "times": "10", "note": "Its top is the highest of several saddles.", "rev-vdW-DF2": [0.77, 0.95, 3.6, 5.5, 6.8], "r²SCAN+rVV10": [0.99, 1.16, 1.5, 3.7, 5.3], "optB88-vdW": [0.72, 0.92, 4.0, 5.9, 7.1], "RPBE": [0.57, 0.84, 4.9, 6.5, 7.7], "bonds_at_the_saddle": "H–H 0.77 Å", "log10_prefactor": 13.9}, {"step": "H2* → H2(g)", "times": "10", "rev-vdW-DF2": [0.05, 0.05, 11.1, 11.0, 11.0], "r²SCAN+rVV10": [0.04, 0.04, 11.2, 11.1, 11.0], "optB88-vdW": [0.06, 0.06, 11.0, 10.9, 10.9], "RPBE": [-0.01, 0.0, 11.7, 11.5, 11.4], "log10_prefactor": 11.5}, {"step": "C2H2* → C2H2(g)", "times": "2", "rev-vdW-DF2": [2.42, 2.42, -7.8, -3.4, -0.4], "r²SCAN+rVV10": [2.62, 2.62, -9.9, -5.2, -1.9], "optB88-vdW": [2.34, 2.34, -6.9, -2.7, 0.2], "RPBE": [1.76, 1.76, -0.8, 2.3, 4.5], "log10_prefactor": 17.8}, {"step": "CHC* → C2* + H*", "times": "2", "rev-vdW-DF2": [0.37, 1.25, 1.1, 3.2, 4.7], "r²SCAN+rVV10": [0.26, 1.29, 0.8, 2.9, 4.5], "optB88-vdW": [0.4, 1.29, 0.8, 2.9, 4.5], "RPBE": [0.35, 1.34, 0.1, 2.4, 4.0], "bonds_at_the_saddle": "C–H 1.50 Å", "log10_prefactor": 14.2}, {"step": "C2* → 2 C*", "times": "2", "rev-vdW-DF2": [-0.84, 0.88, 4.4, 6.0, 7.1], "r²SCAN+rVV10": [-0.97, 0.98, 3.3, 5.1, 6.4], "optB88-vdW": [-0.97, 0.83, 4.9, 6.4, 7.5], "RPBE": [-0.67, 1.02, 2.9, 4.7, 6.0], "bonds_at_the_saddle": "C–C 1.94 Å", "log10_prefactor": 13.7}, {"step": "CH* + C* → CHC*", "times": "4", "rev-vdW-DF2": [0.67, 1.46, -2.6, 0.1, 2.0], "r²SCAN+rVV10": [0.9, 1.62, -4.4, -1.4, 0.7], "optB88-vdW": [0.71, 1.52, -3.3, -0.5, 1.5], "RPBE": [0.62, 1.4, -2.0, 0.6, 2.4], "bonds_at_the_saddle": "C–C 1.98 Å", "log10_prefactor": 12.9}, {"step": "CHC* + H* → C2H2*", "times": "2", "rev-vdW-DF2": [-0.1, 0.41, 8.8, 9.5, 10.0], "r²SCAN+rVV10": [-0.15, 0.45, 8.3, 9.1, 9.7], "optB88-vdW": [-0.12, 0.44, 8.4, 9.2, 9.7], "RPBE": [-0.25, 0.41, 8.7, 9.5, 10.0], "bonds_at_the_saddle": "C–H 1.56 Å", "log10_prefactor": 13.1}]}]}, "competing_reactions": {"fastest_steps_of_each_reactant_and_ligand": {"TiBr4*": [{"step": "TiBr4* → TiBr4(g)", "rev-vdW-DF2": [0.54, 0.54, 11.5, 12.3, 12.8], "r²SCAN+rVV10": [0.53, 0.53, 11.5, 12.3, 12.8], "optB88-vdW": [0.66, 0.66, 10.1, 11.2, 11.9], "RPBE": [-0.25, 0.0, 13.0, 13.1, 13.1], "log10_prefactor": 17.0}, {"step": "TiBr4* → TiBr3* + Br*", "values": "as above"}, {"step": "TiBr4* + Si* → TiBr3* + SiBr*", "note": "Its top isn't a converged saddle, but is held where a learned potential's was.", "rev-vdW-DF2": [-1.34, 0.16, 10.3, 10.6, 10.8], "r²SCAN+rVV10": [-1.47, 0.2, 9.9, 10.3, 10.5], "optB88-vdW": [-1.14, 0.27, 9.2, 9.7, 10.0], "RPBE": [-0.56, 0.27, 9.1, 9.7, 10.0], "log10_prefactor": 12.1}], "SiH3CH3*": [{"step": "SiH3CH3* → SiH3CH3(g)", "rev-vdW-DF2": [0.33, 0.33, 12.5, 12.9, 13.1], "r²SCAN+rVV10": [0.33, 0.33, 12.5, 13.0, 13.1], "optB88-vdW": [0.35, 0.35, 12.3, 12.8, 13.1], "RPBE": [-0.3, 0.0, 13.0, 13.1, 13.1], "log10_prefactor": 15.8}, {"step": "SiH3CH3* → SiH2CH3* + H*", "values": "as above"}, {"step": "SiH3CH3* → SiH3* + CH3*", "rev-vdW-DF2": [-1.11, -3.2, -0.6, 1.2], "r²SCAN+rVV10": [-1.31, 1.51, -3.8, -1.1, 0.8], "optB88-vdW": [-1.02, 1.56, -4.3, -1.5, 0.5], "RPBE": [-0.85, 1.64, -5.2, -2.2, -0.2], "bonds_at_the_saddle": "C–Si 2.29 Å", "log10_prefactor": 12.2}]}, "the_precursor_alone": {"about": "One dose and purge of the precursor on the clean face at 400 °C, in rev-vdW-DF2's simulation.", "gases_given_off_less_taken_up_per_nm2": {"TiBr4(g)": -1.8, "TiBr3(g)": 1.2, "SiBr2(g)": 0.012}, "left_on_each_nm2": {"Si*": 3.8, "Br*": 3.5, "TiBr*": 0.15}, "one_of_its_routes": "TiBr4(g) → TiBr3(g) + Br*", "steps": [{"step": "TiBr4(g) → TiBr4*", "values": "as above"}, {"step": "TiBr4* → TiBr3* + Br*", "values": "as above"}, {"step": "TiBr3* → TiBr3(g)", "rev-vdW-DF2": [2.66, 2.66, -8.8, -4.1, -0.8], "r²SCAN+rVV10": [2.61, 2.61, -8.3, -3.6, -0.4], "optB88-vdW": [2.64, 2.64, -8.6, -3.9, -0.7], "RPBE": [1.04, 1.04, 8.5, 10.2, 11.4], "log10_prefactor": 19.3}]}, "by_thermodynamics": {"about": "Each reactant's most favourable overall reaction by itself or with the film, whatever its rate, among the calculated solids and this network's gases, by rev-vdW-DF2's free energy at 300 °C.", "TiBr4": "none", "SiH3CH3": {"reaction": "SiH3CH3(g) → SiC(s) + 3 H2(g)", "electronic energy, and free energy at 200, 300 and 400 °C with each gas at 1 bar, in eV": {"rev-vdW-DF2": [-0.01, -1.2, -1.38, -1.57], "r²SCAN+rVV10": [0.08, -1.11, -1.29, -1.48], "optB88-vdW": [0.03, -1.17, -1.35, -1.53], "RPBE": [0.6, -0.59, -0.77, -0.96]}, "agreement": "The functionals agree on the sign at 300 °C, where they differ by up to 0.61 eV, or 51% of its mean size."}}, "decomposition_in_the_gas": {"method": "Single points in Gaussian bases in our DFT code, on PBE0-D3(BJ) structures, for the single steps that a search with the learned potential OrbMol-v2 found likeliest. Saddles have transition-state theory's rates, and bonds that break without one a ceiling, from rejoining at every collision. The rates are for 10 Pa of the vapour in 100 Pa of N2, and are forward ones alone, so less is lost where the products rejoin. Surfaces, chains and routes of several steps aren't counted, and can be far faster. Against 5 measured rates of silanes' and aluminium alkyls' eliminations at high pressure, the rates were off by a mean factor of 18.1 in ωB97M-V, 19.8 in PBE0-D3(BJ) and 86.0 in r²SCAN-D4. As free-energy barriers, in ωB97M-V, 8 differences between them of over 0.2 eV (0.68 on average) were 29% off, and 100% had the right sign. So ωB97M-V missed our pass mark (tenfold, with differences under 50% off and 85% right in sign). No transition metal's rate was checked, nor the slowing at low pressure. These rates aren't in the simulation.", "TiBr4": {"fastest_at_400_°C": "TiBr4 → TiBr3 + Br", "doubts": ["Some of these results are doubtful; see the notes after them."], "log10 of a ceiling on the calculated channels' forward rate per second at 200, 300 and 400 °C": {"ωB97M-V": [-13.8, -9.1, -5.9], "PBE0-D3(BJ)": [-16.9, -11.6, -7.9], "r²SCAN-D4": [-20.5, -14.4, -10.3], "ωB97M(2)": [-18.9, -13.2, -9.3], "CCSD(T)": [-18.2, -12.6, -8.8]}, "notes_on_the_results": {"doubts": ["ωB97M-V's energy of TiBr4 → TiBr3 + Br is 44 kJ/mol below CCSD(T)'s 334 (both electronic), so the main value is unsure."]}}, "SiH3CH3": {"fastest_at_400_°C": "SiH3CH3 → SiHCH3 + H2", "doubts": ["This molecule is one of the check's. At 915 °C and high pressure, ωB97M-V's rate for single molecules is 1.8 times too slow."], "log10 of the calculated channels' forward rate per second at 200, 300 and 400 °C": {"ωB97M-V": [-14.1, -9.2, -5.7], "PBE0-D3(BJ)": [-12.9, -8.2, -4.9], "r²SCAN-D4": [-12.6, -7.9, -4.7], "ωB97M(2)": [-15.1, -10.0, -6.4], "CCSD(T)": [-14.6, -9.5, -6.0]}}}}, "simulated_growth": {"about": "Simulated every 25 °C. Growth is the metal's atoms a nm² in the last cycle, and counts from 0.15. It's unlimited, as in chemical vapour deposition, if it's over 30 or if a dose of the precursor by itself still deposits over a quarter as much after 200 to 1,900 s of it, on the shared steps, which lack any traps or routes that this cycle's add. That deposit may then still be changing, by tenfold or more. What one reactant deposits otherwise is named at about that share, and etching is a net loss of the metal. Such rates assume an endless supply of gas. Self-limited growth needn't be saturated, since the cycle may clear the residues that stop a reactant by itself. A window is where growth is self-limited, the metal's share of the deposit is within 9 at.% of the film's, the precursor doesn't go on depositing with its residues, and no foreign solid is named. One is named only if it's favoured at the end of every dose (in unlimited growth, of the precursor's), among the elements and the incomplete set of compounds, nearly all binary, that were calculated. The face also has to hold over one atom a nm² of each of its foreign elements, even if only in whole ligands, so a solid may be favoured within a window too. Of several, the one that gains most for each of its atoms is named, though another may be more stable. All four functionals put every checked deposition from a halide, a carbonyl or RuO4 too far uphill, by about half of its enthalpy's mean size, so a lack of growth, or etching, may be false even where they agree.", "rev-vdW-DF2": {"outcomes": {"50 °C": "no growth of TiSi2, with solid SiC favoured", "75 to 200 °C": "no growth of TiSi2, with solid TiC favoured", "225 to 350 °C": "no growth of TiSi2, with solid C favoured", "375 to 650 °C": "self-limited growth, with solid C favoured"}, "°C": [100, 150, 200, 250, 300, 350, 400], "Ti in a cycle": [0, 0, 0, 0.0061, 0.018, 0.14, 0.5], "Si in a cycle": [0, 0, 0.0087, 0.012, 0.036, 0.29, 1.0], "Ti from the precursor alone": [0.011, 0, 0, 0, -0.0072, -0.012, "etches all within reach"], "still_changing_in_the_last_cycle": "275 °C", "at_350_°C_where_the_cycles_give_no_growth": {"left_on_each_nm2": {"Si*": 11, "C2*": 6.1, "SiCH3*": 1.7, "C*": 0.34}, "most_limiting_step": "C2H2* → C2H2(g), in the dose and purge of SiH3CH3. Its barrier on the bare face is 2.42 eV. Made ten times faster both ways, it raises the growth a few cycles later from 0.14 to 0.32, the most of 15 tried that pile up no residue. Over the last 20 of 200 more cycles the mean growth is 0.31 with that haste, and 0.14 without."}}, "r²SCAN+rVV10": {"outcomes": {"50 °C": "no growth of TiSi2", "75 to 275 °C": "no growth of TiSi2, with solid SiC favoured", "300 to 650 °C": "no growth of TiSi2, with solid C favoured"}, "°C": [100, 150, 200, 250, 300, 350, 400], "Ti in a cycle": [0, 0, 0, 0, 0, 0, 0], "Si in a cycle": [0, 0, 0, 0, 0, 0, 0], "Ti from the precursor alone": [0, 0.012, 0, -0.019, -0.022, "etches all within reach", "etches all within reach"], "still_changing_in_the_last_cycle": "350 °C", "at_400_°C_where_the_cycles_give_no_growth": {"left_on_each_nm2": {"Si*": 13, "C2*": 7.0, "SiCH3*": 0.68, "C*": 0.27}, "most_limiting_step": "C2H2* → C2H2(g), in the dose and purge of SiH3CH3. Its barrier on the bare face is 2.62 eV. Made ten times faster both ways, it raises the growth a few cycles later from 0.0011 to 0.011, the most of 16 tried that pile up no residue. Over the last 20 of 200 more cycles the mean growth is 0.015 with that haste, and 0.0011 without."}}, "optB88-vdW": {"outcomes": {"50 to 225 °C": "no growth of TiSi2, with solid SiC favoured", "250 to 350 °C": "no growth of TiSi2, with solid C favoured", "375 to 650 °C": "self-limited growth, with solid C favoured"}, "°C": [100, 150, 200, 250, 300, 350, 400], "Ti in a cycle": [0, 0, 0, 0, 0.013, 0.13, 0.39], "Si in a cycle": [0, 0, 0, 0, 0.027, 0.25, 0.78], "Ti from the precursor alone": [0, 0, 0, 0, -0.012, "etches all within reach", "etches all within reach"], "still_changing_in_the_last_cycle": "250 °C", "at_350_°C_where_the_cycles_give_no_growth": {"left_on_each_nm2": {"Si*": 5.8, "SiCH3*": 3.9, "C2*": 3.7, "C*": 1.5}, "most_limiting_step": "SiCH3* → CH3* + Si*, in the dose and purge of SiH3CH3. Its barrier on the bare face is 1.57 eV. Made ten times faster both ways, it raises the growth a few cycles later from 0.13 to 0.22, the most of 13 tried that pile up no residue. Over the last 20 of 200 more cycles the mean growth is 0.23 with that haste, and 0.13 without."}}, "RPBE": {"outcomes": {"50 to 325 °C": "no growth of TiSi2", "350 to 375 °C": "no growth of TiSi2, with solid TiC favoured", "400 °C": "no growth of TiSi2, with solid SiC favoured", "425 to 600 °C": "no growth of TiSi2, with solid C favoured", "625 to 650 °C": "no growth of TiSi2, with solid SiC favoured"}, "°C": [100, 150, 200, 250, 300, 350, 400], "Ti in a cycle": [0, 0, 0, 0, 0, 0, 0], "Si in a cycle": [0, 0, 0, 0, 0.0052, 0.014, 0.022], "Ti from the precursor alone": [0, 0, 0, 0, 0, 0, 0], "still_changing_in_the_last_cycle": "400 to 425 and 550 °C", "at_400_°C_where_the_cycles_give_no_growth": {"left_on_each_nm2": {"Si*": 3.8, "C*": 3.2}, "most_limiting_step": "None was confirmed. Making TiBr4* → TiBr3* + Br* ten times faster both ways raises the growth a few cycles later from 2.3e-05 to 0.00016, the most of 14 tried that pile up no residue, but that gain fades. Over the last 20 of 200 more cycles the mean growth is 1.1e-06 with that haste, and 1.3e-07 without. No other step was followed so long."}}, "rev-vdW-DF2, if every adsorbate crowds every other": {"50 °C": "no growth of TiSi2", "75 to 125 °C": "no growth of TiSi2, with solid SiC favoured", "150 to 175 °C": "no growth of TiSi2, with solid TiC favoured", "200 to 250 °C": "no growth of TiSi2, with solid C favoured", "275 to 325 °C": "no growth of TiSi2, with solid SiC favoured", "350 °C": "no growth of TiSi2, with solid C favoured", "375 to 400 °C": "self-limited growth, with solid C favoured", "425 to 500 °C": "self-limited growth", "525 to 650 °C": "no growth of TiSi2"}, "rev-vdW-DF2, if a metal atom can join or leave the film with one halogen, as at a kink": {"50 °C": "no growth of TiSi2, with solid SiC favoured", "75 to 200 °C": "no growth of TiSi2, with solid TiC favoured", "225 to 325 °C": "no growth of TiSi2, with solid C favoured", "350 to 650 °C": "self-limited growth, with solid C favoured"}}, "one_simulated_cycle": {"about": "Cycle 15 of rev-vdW-DF2's simulation at 400 °C, on each nm². Only the largest amounts are given.", "doses": [{"dose": "TiBr4", "gases_given_off_less_taken_up": {"SiBr2(g)": 1.1, "TiBr4(g)": -0.9, "TiBr3(g)": 0.4, "H2(g)": 0.047, "C2H2(g)": 0.011}, "left_after_its_purge": {"Si*": 12, "C2*": 5.5, "C*": 0.61, "SiBr*": 0.19, "SiCH3*": 0.15}, "change_in_solids": {"TiSi2(s)": 0.49}}, {"dose": "SiH3CH3", "gases_given_off_less_taken_up": {"H2(g)": 5.5, "SiH3CH3(g)": -2.2, "C2H2(g)": 1.1, "SiBr2(g)": 0.097}, "left_after_its_purge": {"Si*": 14, "C2*": 5.5, "C*": 0.62, "SiCH3*": 0.18}, "change_in_solids": {}}]}, "simulated_window_up_to_400_°C": {"rev-vdW-DF2": "none", "r²SCAN+rVV10": "none", "optB88-vdW": "none", "RPBE": "none", "agreement": "No functional has one.", "rev-vdW-DF2, if every adsorbate crowds every other": "none", "rev-vdW-DF2, if a metal atom can join or leave the film with one halogen, as at a kink": "none", "self-limited growth, without the window's other conditions": {"rev-vdW-DF2": "375 to 400 °C", "r²SCAN+rVV10": "none", "optB88-vdW": "375 to 400 °C", "RPBE": "none"}}}